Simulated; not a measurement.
{"material": "amorphous Si₂₆Ge₁₂S₅₃Te₉", "family": "selector and phase-change alloys", "design": {"base": "S", "second": "Ge", "second_percent": 12, "third": "Te", "third_percent": 9, "fourth": "Si", "fourth_percent": 26}, "nominal_atomic_percent": {"Ge": 12.0, "S": 53.0, "Si": 26.0, "Te": 9.0}, "method": "One cell of this glass, which learned potentials quenched from the melt and DFT then relaxed. One cell's values scatter about the glass's. The melts were cooled under a load, which was chosen to bring six trial glasses near their measured densities. So fast a quench leaves more disorder than a real glass has, and the composition may really crystallise or unmix. VASP then calculated the cells in r²SCAN+rVV10 at one k-point, without spin. A cell counts as relaxed if no force is over 0.15 eV/Å. A learned potential proposes how the ions follow a strain or a field, and directions in which it slides are pinned. That can leave one cell's modulus a fifth too high. The moduli are Voigt's averages, an upper bound. Neighbours are counted within 0.4 Å of the sum of their covalent radii but not across four-membered rings, and their means are over the atoms. The mean bond length averages each kind of bond's median. The formation energy is from the elements' crystals and molecules, whose runs had their own cutoff and k-meshes, with no correction. The electrons' responses are plain r²SCAN's. The spectrum is of independent electrons on a finer mesh, with the empty bands raised by HSE06's shift. Tauc's line is fitted where α is 100,000 to 400,000 per cm. The index is at 1550 nm, from that spectrum alone. The index leaves out the defects' absorption, below the Tauc gap or under 0.25 eV in r²SCAN. A nearly gapless cell's index can be a fifth from the others'.", "check_against_measurements": {"summary": "Against measurements on chalcogenide films and glasses, this method's mean error, and its root-mean-square error in a change, were: density 3% low and 4% (32 cases, and 1 with no value); Young's modulus 14% low and 20% (32 cases); index 7% high and 11% (18 cases); dielectric constant κ 4% high and 24% (8 cases, and 2 with no value); Tauc gap 22% low and 29% (27 cases). Over amorphous materials of all sorts, they were 1% high and 2% for 50 bond lengths, and 1% high and 13% for 53 coordination numbers. Between like materials the Tauc gap did no better than predicting no change. There were too few cases to judge dielectric constant κ. No formation energy or thermal conductivity was compared.", "properties": {"density": {"bar": "met", "least_change_taken_as_resolved": "10%"}, "Young's modulus": {"bar": "missed, with an error in a change of 20%, against a bar of 13% and 44% for predicting no change", "least_change_taken_as_resolved": "22%"}, "refractive index": {"bar": "missed, with an error in a change of 11%, against a bar of 3.5% and 22% for predicting no change", "least_change_taken_as_resolved": "13%"}, "mean bond length": {"bar": "missed, with an error in a change of 2.7% among films, against a bar of 2% and 22% for predicting no change", "least_change_taken_as_resolved": "4%"}, "mean coordination number": {"bar": "missed, with an error in a change of 13% (15% among films), against a bar of 10% and 69% for predicting no change", "least_change_taken_as_resolved": "17%"}}, "failed": {"Tauc gap, between like materials": "an error in a change of 29%, against a bar of 9% and 24% for predicting no change"}}, "atoms_in_the_cell": {"Ge": 12, "S": 53, "Si": 26, "Te": 9}, "density_g_per_cm3": 2.476, "youngs_modulus_gpa": 13.123, "mean_coordination": 2.76, "mean_bond_length_angstrom": 2.262, "formation_energy_ev_per_atom": -0.456, "static_dielectric_constant": 6.52, "refractive_index": 2.145, "tauc_gap_ev": 2.141, "bulk_modulus_gpa": 9.767, "shear_modulus_gpa": 5.142, "electronic_dielectric_constant": 4.453, "hse06_gap_between_levels_at_gamma_ev": 1.676, "failures": [], "structure_from_the_learned_potential": {"cubic_cell_side_angstrom": 14.387, "positions_angstrom": {"Ge": [[0.013, 6.128, 8.393], [1.813, 5.869, 6.653], [6.936, 8.756, 14.264], [3.225, 3.039, 13.409], [7.107, 4.51, 13.177], [4.35, 5.298, 10.277], [12.458, 3.301, 5.949], [13.268, 0.667, 12.229], [4.804, 13.843, 10.919], [0.02, 3.881, 9.424], [12.606, 2.679, 10.759], [2.049, 3.32, 6.569]], "S": [[12.116, 10.628, 11.837], [0.535, 6.894, 1.357], [10.756, 8.261, 9.5], [14.088, 12.127, 5.813], [14.28, 5.251, 12.573], [6.112, 6.805, 12.796], [10.704, 13.904, 6.928], [7.136, 11.02, 2.043], [3.562, 0.945, 0.089], [5.507, 10.182, 13.11], [1.458, 14.299, 8.101], [2.776, 6.472, 13.14], [9.318, 13.807, 1.659], [4.488, 8.004, 5.127], [10.743, 10.595, 2.234], [1.309, 12.607, 13.699], [1.119, 1.385, 12.154], [8.093, 8.075, 6.994], [5.795, 10.828, 7.207], [12.389, 11.05, 8.629], [6.337, 9.003, 9.849], [13.933, 4.039, 4.207], [6.797, 12.604, 10.809], [7.244, 13.995, 5.416], [5.545, 2.643, 5.834], [1.786, 3.72, 0.787], [6.575, 2.246, 2.816], [12.222, 12.624, 0.087], [0.096, 0.694, 1.04], [11.188, 9.347, 6.128], [3.155, 8.628, 8.221], [9.049, 2.282, 5.404], [8.241, 0.813, 8.592], [8.836, 8.295, 3.604], [12.18, 7.041, 3.38], [11.327, 2.219, 8.926], [4.97, 0.06, 8.627], [3.259, 12.398, 6.198], [8.815, 11.322, 13.39], [10.32, 13.432, 10.6], [0.926, 7.172, 4.988], [13.795, 13.519, 10.422], [0.181, 11.701, 2.451], [6.421, 13.421, 14.202], [8.559, 11.174, 5.097], [12.509, 4.28, 1.011], [11.778, 7.2, 14.236], [14.266, 2.757, 7.403], [6.894, 5.511, 3.996], [11.941, 13.81, 3.523], [3.762, 4.733, 3.677], [5.148, 4.226, 0.351], [8.945, 11.107, 8.486]], "Si": [[12.469, 9.362, 10.153], [4.692, 9.957, 8.832], [8.83, 0.497, 6.57], [11.119, 12.679, 1.908], [7.096, 1.631, 4.796], [14.222, 12.989, 0.776], [1.377, 13.434, 6.162], [12.336, 5.246, 13.482], [8.83, 10.388, 3.14], [12.132, 12.326, 10.499], [7.342, 9.725, 8.136], [6.797, 11.847, 12.752], [13.567, 6.037, 4.698], [1.641, 0.358, 13.927], [10.307, 0.368, 8.884], [1.212, 5.492, 14.268], [10.601, 9.859, 8.103], [9.14, 9.173, 5.508], [5.635, 3.768, 4.031], [3.914, 7.018, 6.998], [3.327, 13.27, 8.152], [13.941, 13.103, 3.916], [5.012, 6.484, 3.738], [4.608, 6.186, 14.182], [12.866, 6.336, 1.494], [8.051, 12.417, 0.675]], "Te": [[5.657, 5.559, 7.92], [0.179, 8.124, 10.161], [1.121, 0.637, 4.273], [4.658, 7.948, 1.65], [2.586, 3.298, 9.306], [6.062, 3.345, 11.036], [3.154, 11.556, 10.08], [12.194, 5.968, 6.904], [10.84, 4.407, 11.704]]}}, "structure_relaxed_by_dft": {"cubic_cell_side_angstrom": 14.398, "positions_angstrom": {"Ge": [[14.397, 6.15, 8.417], [1.777, 5.917, 6.678], [6.914, 8.746, 14.315], [3.21, 3.015, 13.377], [7.091, 4.531, 13.183], [4.314, 5.339, 10.257], [12.551, 3.26, 5.923], [13.279, 0.625, 12.224], [4.832, 13.868, 10.932], [0.03, 3.88, 9.419], [12.655, 2.637, 10.757], [2.072, 3.37, 6.574]], "S": [[12.173, 10.656, 11.857], [0.517, 6.883, 1.333], [10.817, 8.253, 9.529], [14.137, 12.17, 5.827], [14.255, 5.177, 12.592], [6.1, 6.819, 12.794], [10.71, 13.858, 6.934], [7.137, 11.029, 2.073], [3.564, 0.914, 0.066], [5.524, 10.167, 13.094], [1.506, 14.378, 8.095], [2.746, 6.471, 13.113], [9.311, 13.817, 1.647], [4.45, 8.036, 5.091], [10.732, 10.615, 2.237], [1.287, 12.602, 13.711], [1.133, 1.345, 12.151], [8.061, 8.072, 6.993], [5.822, 10.867, 7.192], [12.423, 11.034, 8.638], [6.297, 9.02, 9.826], [14.033, 4.079, 4.215], [6.821, 12.605, 10.833], [7.214, 13.999, 5.451], [5.612, 2.691, 5.918], [1.812, 3.734, 0.779], [6.515, 2.26, 2.867], [12.216, 12.657, 0.106], [0.103, 0.701, 1.033], [11.197, 9.305, 6.16], [3.115, 8.737, 8.155], [9.094, 2.204, 5.354], [8.277, 0.806, 8.587], [8.848, 8.299, 3.614], [12.18, 7.026, 3.385], [11.388, 2.18, 8.904], [4.998, 0.079, 8.625], [3.283, 12.484, 6.171], [8.823, 11.318, 13.421], [10.336, 13.416, 10.587], [0.874, 7.242, 5.039], [13.806, 13.527, 10.385], [0.181, 11.751, 2.469], [6.406, 13.399, 14.224], [8.599, 11.177, 5.124], [12.511, 4.253, 1.05], [11.763, 7.148, 14.245], [14.31, 2.712, 7.427], [6.869, 5.55, 4.019], [11.927, 13.822, 3.545], [3.751, 4.737, 3.715], [5.131, 4.239, 0.327], [8.963, 11.084, 8.505]], "Si": [[12.505, 9.377, 10.191], [4.695, 9.995, 8.785], [8.848, 0.457, 6.562], [11.111, 12.695, 1.925], [7.101, 1.631, 4.824], [14.219, 13.014, 0.781], [1.393, 13.503, 6.168], [12.323, 5.192, 13.522], [8.831, 10.394, 3.165], [12.152, 12.329, 10.488], [7.344, 9.733, 8.129], [6.814, 11.836, 12.769], [13.579, 6.052, 4.711], [1.639, 0.338, 13.934], [10.338, 0.346, 8.873], [1.2, 5.481, 14.259], [10.627, 9.845, 8.131], [9.151, 9.169, 5.529], [5.634, 3.794, 4.102], [3.866, 7.093, 6.969], [3.353, 13.326, 8.129], [13.934, 13.137, 3.937], [4.984, 6.49, 3.747], [4.586, 6.184, 14.144], [12.861, 6.316, 1.501], [8.047, 12.41, 0.684]], "Te": [[5.605, 5.641, 7.904], [0.178, 8.109, 10.255], [1.084, 0.695, 4.275], [4.623, 7.925, 1.627], [2.619, 3.281, 9.35], [6.141, 3.446, 10.943], [3.16, 11.606, 10.053], [12.197, 5.899, 6.918], [10.845, 4.303, 11.746]]}}, "run_times": ["melt and quench on a learned NEP in LAMMPS, and an anneal on PET-MAD-S 1.6, 6 runs (100 atoms): 914 to 1,375 s each on 4 vCPUs (AMD EPYC).", "r²SCAN+rVV10 relaxation in VASP, 6 runs (100 atoms): 393 to 3,324 s each on 16 vCPUs (AMD EPYC, Intel Xeon).", "r²SCAN response to a field in VASP, 4 runs (100 atoms): 925 to 2,757 s each on 16 vCPUs (AMD EPYC, Intel Xeon).", "r²SCAN+rVV10 force constants in VASP, 4 runs (100 atoms): 386 to 870 s each on 16 vCPUs (AMD EPYC, Intel Xeon).", "r²SCAN+rVV10 elastic constants in VASP, 6 runs (100 atoms): 1,080 to 1,620 s each on 16 vCPUs (AMD EPYC).", "HSE06 levels in VASP, 4 runs (100 atoms): 125 to 176 s each on 16 vCPUs (AMD EPYC).", "r²SCAN optical spectrum in VASP, 4 runs (100 atoms): 324 to 1,046 s each on 16 vCPUs (AMD EPYC, Intel Xeon)."]}